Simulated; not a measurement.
{"formula": "Co3Al9Si", "space_group": "P6_3/mmc", "property": "optical response and colour of a metal", "method": {"name": "r²SCAN", "program": "dft", "known_error": "In our tests on 21 metals, its reflectance near 633 nm missed the measured one by 4 percentage points in the median, but by 19 to 28 in copper, TiN and AuAl₂, and in an earlier test by 38 in VN."}, "notes": ["The spectrum is that of independent particles, without local fields or spin–orbit coupling. The free electrons' damping isn't calculated, but taken as 0.1 eV. The transitions between bands are smeared by 0.1 eV, and their lifetimes, which would smooth peaks and dips, are left out.", "A reflectance is a flat surface's at normal incidence, and the colour is that of its mirror reflection in daylight. They and ε are means over polarisations. The film is free-standing and has that mean ε, and the sunlight is AM1.5G. The sphere is far smaller than the wavelength, and a value for a range is a mean over photon energy.", "The lowest plasmon is taken as the first energy at which ε₁ rises through zero with an ε₂ under 2, or under 5 if that zero is sharp. The strongest peak of energy loss can lie far higher. Over 8 eV ε₁ often grazes zero, so the plasmon can be many eV wide, and another zero could have counted. Its energy hasn't been tested against measurement.", "The remaining notes are on the crystal's structure and ground state.", "r²SCAN puts the magnetic metals Cr, Fe and Co too low in energy beside many of their compounds, so one that has been made can seem unstable, most of all where that element is among its competing phases."], "structure": {"cell": {"a": 7.39, "c": 7.389}, "sites": [["Co", "6h", 0.1209, 0.2418, 0.25], ["Al", "6h", 0.4594, 0.9188, 0.25], ["Al", "12k", 0.2021, 0.4042, 0.5625], ["Si", "2a", 0, 0, 0]], "relaxed_in": "r²SCAN", "starting_structure": "a guess, made by putting other elements into another crystal's structure, and relaxing or resizing it with learned potentials"}, "values": {"unscreened_plasma_energy_of_free_electrons_eV": 3.58, "least_unscreened_plasma_energy_over_polarisations_eV": 3.26, "polarisation_of_plasmon_and_onset": "across c", "lowest_plasmon_eV": 18.93, "interband_onset_eV": null, "reflectance_percent": {"450 nm": 56, "550 nm": 60, "633 nm": 60, "650 nm": 60}, "permittivity_at_633_nm": {"ε1": -1.2, "ε2": 29}, "interband_ε2": {"0.5 eV": 72, "0.75 eV": 60, "1 eV": 54, "1.25 eV": 44, "1.5 eV": 39, "2 eV": 28, "3 eV": 20, "5 eV": 11}, "plasmonic_quality_−ε1/ε2_at_633_nm": 0.04, "colour_CIELAB": {"L*": 81, "a*": 0, "b*": 3, "C*": 3}, "sunlight_absorbed_by_an_opaque_piece_percent": 38, "daylight_through_a_10_nm_film_percent": 16, "width_of_hyperbolic_range_eV": 0.0, "absorption_of_a_small_sphere_in_water_um2_per_um3": {"400 to 700 nm": 11, "700 to 1350 nm": 3.5}, "mean_interband_ε2_from_800_to_2500_nm": 53}, "ground_state": {"method": "r²SCAN", "program": "dft", "energy_above_hull_meV_per_atom": 8, "magnetic_order": "none"}, "notes_on_the_results": {"notes": ["The free electrons' plasma energy is 3.58 eV (3.7 across c and 3.3 along c). The plasmon is given for light polarised across c, where the crystal conducts best. That polarisation's ε₁ first rises through zero at 0.76 eV, but with an ε₂ of 65 that is too damped to count as a plasmon. The lowest zero that is sharp, or has little loss, is the plasmon at 18.93 eV.", "For light polarised across c, the ε₂ of the transitions between bands is already over 1 at 0.3 eV, the lowest energy that is looked at, so no onset is given. A clear window, in which it stays under 1 just above the plasmon, is looked for only where the plasmon lies under 5 eV.", "At 633 nm, by axis, ε is −3.9 + 31i across c and 4.2 + 27i along c. Depending on the polarisation, it reflects 63% across c and 56% along c, a contrast of 6 points by the unrounded values.", "The absorption of a small sphere of it in water has no strong, clear peak between 0.5 and 5 eV, but rises to 43 μm² per μm³ by 5 eV. The sphere's plasmon needs ε₁ near −3.5 and a small ε₂.", "From 1.58 eV to 2.48 eV, ε₁ is negative for one polarisation and positive for another, and that is the widest of several such stretches. But to count as hyperbolic it has to be larger in size than ε₂ in both, and no such range is 0.05 eV wide. Within that stretch it comes nearest at 2.22 eV, where ε is −4.4 + 24i across c and 5.9 + 32i along c."]}, "run_times": {"this_property": ["r²SCAN single point with independent-particle optics (26 atoms, 6×6×6 k-mesh, 139 empty bands): 10 min on 16 vCPUs (AMD EPYC)."]}}